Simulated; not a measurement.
{"formula": "Cr2S3", "space_group": "P-31c", "property": "lattice thermal conductivity", "of": {"temperature_K": 600}, "method": {"name": "the phonons' Boltzmann equation with three-phonon, four-phonon and isotope scattering but none by spins, and wave-like tunnelling between branches, on forces from r²SCAN", "program": "The DFT code, phono3py 4.13 and FourPhonon 1.3, with our own scripts for the force constants", "known_error": "In our test of r²SCAN near 300 K on 44 crystals that are bonded in three dimensions, it lay typically 13% above single crystals' measured values and 50% above polycrystals', and one in ten was off by a factor of 2. None of those was a metal or a magnet, or held hydrogen."}, "notes": ["The conductivity is a mean over directions, for the perfect lattice as it is at 0 K, whether or not that survives to this temperature.", "The strongest bonds set the cubic forces' share, which says little of a loosely held atom.", "The carriers' medians are weighted by the heat that each mode carries, and that of the free path needn't be the product of the other two. These medians follow whichever modes still carry the heat, so more scattering can raise them.", "Branches are counted from the lowest at each wavevector.", "The phonons' mesh has 405 wavevectors, and a listed mode's share of the heat is that of all its equivalent wavevectors together. The modes nearest Γ also stand for the longer waves that the mesh misses, so their shares, and those of the lowest frequencies, depend on the mesh.", "Tunnelling between branches is in the conductivity, and is left out of the shares of the heat and of the medians.", "The grains' walls are taken to scatter every phonon. The values by axis within one grain have the bulk crystal's tunnelling.", "This cell is nearly made up of copies of a smaller one, whose branches it folds together, so tunnelling's share isn't settled. In our test, on structures that a learned potential relaxed and with its forces, practically pure MgO, Si and AlN in cells of 16 to 64 atoms got 11 to 25% less conductivity than in their own cells, and up to 22% of it counted as tunnelling, against under 1%.", "An element's sites are numbered in the order in which the structure lists them.", "The heat capacity and the diffusivity too are the vibrations' alone.", "Wavevectors q are in the reciprocal axes of the conventional cell.", "The remaining notes are on the crystal's structure and ground state.", "r²SCAN can choose the wrong magnetic order, or give one to a crystal that really has none."], "caution": "Some of these results are doubtful; see the notes after them.", "structure": {"cell": {"a": 5.953, "c": 11.265}, "sites": [["Cr", "2b", 0, 0, 0], ["Cr", "2c", "1/3", "2/3", 0.25], ["Cr", "4f", "1/3", "2/3", 0.5127], ["S", "12i", 0.0158, 0.343, 0.1193]], "relaxed_in": "r²SCAN", "starting_structure": "a calculated one from the Materials Project"}, "values": {"conductivity_W_per_m_K": 6.4, "conductivity_by_axis_W_per_m_K": {"a": 7.1, "b": 7.1, "c": 4.8}, "isotopically_pure_conductivity_W_per_m_K": 6.4, "conductivity_in_100_nm_grains_W_per_m_K": 4.5, "conductivity_by_axis_within_one_100_nm_grain_W_per_m_K": {"a": 5.1, "b": 5.1, "c": 3.2}, "frequency_below_which_heat_is_carried_in_100_nm_grains_cm-1": {"50%": 87, "90%": 168}, "percent_of_heat_by_the_lowest_three_branches_in_100_nm_grains": 59, "lattice_thermal_diffusivity_mm2_per_s": 2.8, "isochoric_heat_capacity_MJ_per_m3_K": 2.31, "heat_carriers": {"median_free_path_nm": 33, "median_speed_km_per_s": 3.3, "median_lifetime_ps": 9.8, "percent_of_heat_capacity_that_carries_half_the_heat": 1.3}, "frequency_below_which_heat_is_carried_cm-1": {"50%": 77, "90%": 145}, "percent_of_heat_by_frequency_cm-1": {"0 to 40": 14, "40 to 60": 20, "60 to 80": 19, "80 to 100": 19, "100 to 120": 12, "120 to 140": 4, "140 to 160": 3, "160 to 180": 3, "180 to 200": 2, "over 200": 3}, "percent_of_heat_by_branch": {"1": 24, "2": 18, "3": 27, "4": 7, "5": 9, "6": 4, "7 to 60": 12}, "modes_that_carry_the_most_heat": [{"branch": 3, "at": "q = (1/9, 0, 0)", "equivalent_wavevectors": 6, "frequency_cm-1": 44, "speed_km_per_s": 6.0, "lifetime_ps": 29, "percent_of_heat": 5.9}, {"branch": 1, "at": "q = (1/9, 0, 1/5)", "equivalent_wavevectors": 12, "frequency_cm-1": 32, "speed_km_per_s": 3.4, "lifetime_ps": 50, "percent_of_heat": 5.3}, {"branch": 3, "at": "q = (1/9, 0, 1/5)", "equivalent_wavevectors": 12, "frequency_cm-1": 57, "speed_km_per_s": 5.9, "lifetime_ps": 11, "percent_of_heat": 3.3}, {"branch": 3, "at": "q = (0, 0, 1/5)", "equivalent_wavevectors": 2, "frequency_cm-1": 33, "speed_km_per_s": 5.5, "lifetime_ps": 56, "percent_of_heat": 2.7}, {"branch": 3, "at": "q = (1/9, 1/9, 0)", "equivalent_wavevectors": 6, "frequency_cm-1": 75, "speed_km_per_s": 5.7, "lifetime_ps": 19, "percent_of_heat": 2.4}, {"branch": 2, "at": "q = (1/9, 0, 1/5)", "equivalent_wavevectors": 12, "frequency_cm-1": 35, "speed_km_per_s": 3.8, "lifetime_ps": 18, "percent_of_heat": 2.4}, {"branch": 1, "at": "q = (1/9, 0, 0)", "equivalent_wavevectors": 6, "frequency_cm-1": 26, "speed_km_per_s": 3.6, "lifetime_ps": 28, "percent_of_heat": 2.1}, {"branch": 1, "at": "q = (1/9, 0, 2/5)", "equivalent_wavevectors": 12, "frequency_cm-1": 48, "speed_km_per_s": 3.3, "lifetime_ps": 23, "percent_of_heat": 1.8}], "heat_capacity_weighted_anharmonic_linewidth_percent_of_frequency": 1.3, "cubic_forces_at_classical_thermal_displacements_percent_of_harmonic": 23, "four_phonon_percent_of_heat_carrying_phonons_scattering": 7, "tunnelling_percent_of_conductivity": null}, "ground_state": {"method": "r²SCAN", "program": "dft", "energy_above_hull_meV_per_atom": 0, "magnetic_order": "ferrimagnetic", "kind_of_order_is_decided_in_this_method": false}, "notes_on_the_results": {"notes": ["The force constants were fitted to the forces in 70 randomly displaced supercells, without the long-range forces of Born charges, which couldn't be calculated.", "The forces are those of the ferrimagnetic state that was calculated, at 0 K. Its spins then have less symmetry than the crystal, so the fit averages the force constants over their domains, and misses the harmonic forces by 4.7%. Heat that the spins carry is left out, and so is their scattering of phonons. That scattering would lower the lattice's part, above all where the spins are disordered. In our test at 300 K, MnF₂, MnO and MnTe, and NiO and Fe₂O₃ with a U, came out at 0.7 to 1.4 times their measured conductivities, but Cr₂O₃ at 3.4 times.", "The conductivity would be 8% higher without four-phonon scattering, and unchanged in the relaxation-time approximation.", "Our own correction for the longest sound waves, which phono3py's mesh samples poorly, gives 10% of the conductivity.", "Tunnelling isn't calculated again for the mean values without four-phonon scattering, with one isotope of each element and in grains, but is held at 0.34 W/(m K).", "By the fitted force constants, the lowest optical mode at Γ is 80 cm⁻¹, moving the atoms mostly perpendicular to c, with 51% of its kinetic energy on Cr (37% on Cr3 and 14% on Cr1) and 49% on S; and the lowest mode of the waves that double the cell, at A, is 54 cm⁻¹, moving the atoms mostly perpendicular to c, with 52% of its kinetic energy on Cr (30% on Cr3 and 13% on Cr1) and 48% on S.", "A separate calculation of its harmonic spectrum, by frozen waves, found no imaginary mode at its own wavevectors.", "The remaining notes are on the crystal's structure and ground state.", "The magnetic order is undecided, since the lowest states are too close to rank with confidence.", "In its magnetic order, a distortion shifts atoms by up to 0.04 Å, which is averaged out in the structure that is given.", "Without a U, the gap in r²SCAN of a compound with moments on an open d shell can be several times too narrow."]}, "run_times": {"this_property": ["Drawing of randomly displaced supercells: 2 s on 4 vCPUs (AMD EPYC).", "r²SCAN single point, 74 runs (spin-polarised): from 23 s (60 atoms, 6 k-points) to 95 s (100 atoms, 6 k-points) on 16 vCPUs (AMD EPYC), summing to 62 min.", "PBEsol+U single point, 12 runs (20 atoms, 32 k-points, spin-polarised): from 11 s (light settings) to 60 s on 4 vCPUs (AMD EPYC), summing to 7.4 min.", "PBEsol+U single point, 2 runs (20 atoms, spin-polarised): 12 s (150 k-points) and 19 s (192 k-points) on 16 vCPUs (AMD EPYC).", "PBEsol+U search for the lowest filling of the orbitals, 2 runs (20 atoms, 9 k-points, spin-polarised, light settings): 8 s each on 4 vCPUs (AMD EPYC).", "PBEsol+U relaxation (20 atoms, 75 k-points, spin-polarised, 6 steps): 17 s on 16 vCPUs (AMD EPYC).", "PBEsol+U single point with band energies, 2 runs (20 atoms, 150 k-points, spin-polarised): 13 s (bands at 3 k-points) and 31 s (bands at 69 k-points) on 16 vCPUs (AMD EPYC).", "PBEsol+U DFPT permittivity and Born charges with their ground state, 2 runs (20 atoms, spin-polarised): 11 min (150 k-points, 600-point k-mesh for the field's response in a reduced basis) and 50 min (576 k-points) on 32 vCPUs.", "phono3py and FourPhonon, phonon Boltzmann transport with three-phonon scattering and randomly sampled four-phonon processes, after a fit of force constants to given forces (20 atoms, 405 three-phonon q-points): 4.6 min on 16 vCPUs (Intel Xeon).", "Together these used 51 vCPU-hours."]}}